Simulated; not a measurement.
{"formula": "Ni2Rh4Zn", "space_group": "C2/m", "property": "electric field gradients and quadrupole couplings", "method": {"name": "r²SCAN", "program": "our DFT code", "known_error": "In our tests on 74 crystals, none a known magnet or with a U, 83 quadrupole couplings lay typically 10% from the measured ones, but small ones can be far off, and in four salts with nearly degenerate d orbitals Fe's Mössbauer splittings were mostly 1.6 to 3 times too large."}, "notes": ["The gradients are for atoms at rest. Vzz is the tensor's principal value of largest size. A coupling is the size of eQVzz/h, for the isotope's tabulated quadrupole moment Q (Stone, IAEA, INDC(NDS)-0833, 2021). A site's number counts its element's sites in the structure's order.", "The gradient at Ni is less sure than the known error says. In our repeats of gradients over 0.3 × 10²¹ V/m² that passed our other checks, our DFT code's and VASP's sizes differed by over a quarter at 17 of 48 sites of Ni and 12 of 44 of Ir, against 4% of all others.", "The gradients are those of the magnetic state, whose order, uneven filling of the orbitals or slight distortion can give a site a gradient or an asymmetry that the structure's symmetry forbids. Where it makes a site's atoms differ, the largest is given. An NQR line leaves out the hyperfine field of that order, which would split it.", "The remaining notes are on the crystal's structure and ground state.", "r²SCAN can give a metal moments that are too large, or that the real one lacks, and can choose the wrong order."], "caution": "Some of these results are doubtful; see the notes after them.", "values": {"sites": {"Ni": {"Vzz_1e21_V_per_m2": -0.89, "asymmetry": 0.9, "isotope": "61Ni", "quadrupole_coupling_size_MHz": 3.47, "highest_NQR_line_MHz": 1.96}, "Rh1": {"Vzz_1e21_V_per_m2": -0.91, "asymmetry": 0.73}, "Rh2": {"Vzz_1e21_V_per_m2": -1.95, "asymmetry": 0.36}, "Zn": {"Vzz_1e21_V_per_m2": 0.97, "asymmetry": 0.41, "Vzz_axis": "towards a neighbouring Ni", "isotope": "67Zn", "quadrupole_coupling_size_MHz": 2.85, "highest_NQR_line_MHz": 0.829}}}, "structure": {"cell": {"a": 8.377, "b": 3.684, "c": 5.896, "beta": 97.01}, "sites": [["Ni", "4i", 0.1426, 0, 0.4329], ["Rh", "4i", 0.2868, 0, 0.8479], ["Rh", "4i", 0.4262, 0, 0.2935], ["Zn", "2a", 0, 0, 0]], "relaxed_in": "r²SCAN", "starting_structure": "a calculated one from the Alexandria database"}, "ground_state": {"method": "r²SCAN", "program": "our DFT code", "energy_above_hull_meV_per_atom": 56, "magnetic_order": "ferromagnetic", "kind_of_order_is_decided_in_this_method": false}, "notes_on_the_results": {"notes": ["At Ni, Rh1 and Rh2, a coarser mesh of k-points may change the gradient by up to a quarter, or by 0.04 × 10²¹ V/m² where it is small.", "Where the asymmetry is near 1, Vzz's sign and axis say little.", "The remaining notes are on the crystal's structure and ground state.", "The magnetic order is undecided, since the lowest states are too close to rank with confidence."]}, "run_times": {"this_property": ["Our DFT code, r²SCAN single point with electric field gradients, 2 runs (7 atoms, spin-polarised): 1.7 min (2,160 k-points) and 3.3 min (4,608 k-points) on 16 vCPUs (AMD EPYC)."]}}